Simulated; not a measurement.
{"formula": "SrIrSi2", "space_group": "Cmcm", "property": "surface energy and work function", "of": {"face": "(0 1 0)", "terminations": ["Sr, with Ir at 1.30 Å beneath it as cut", "Si, with Si at 1.41 Å beneath it as cut"]}, "method": {"name": "r²SCAN on a slab", "program": "dft", "known_error": "In our r²SCAN tests, work functions were 0.2 eV too low on average and up to 0.7 (37 faces of 16 crystals), and five elements' mean surface energies within 21% of measurement; compounds' are untested."}, "notes": ["The surface stress is rough: in our test on one face of a metal, it went from 0.8 to 1.9 N/m with the mesh and the thickness.", "The cut breaks 33.0 Sr–Si (3.22 to 3.37 Å) and 5.5 Ir–Si (2.40 Å) bonds per nm², for the two new faces together.", "The slab's two sides differ, so its energy and stress are their means, and any pair of numbers is in the order of the terminations.", "The slab is bare and stoichiometric. A learned potential (PET-OMat) chose its cut and starting positions, from which r²SCAN relaxed it, with its middle held. A reconstruction may have been missed, and no other thickness was tried.", "The values leave out spin–orbit coupling."], "caution": "Some of these results are doubtful; see the notes after them.", "structure": {"cell": {"a": 4.487, "b": 17.264, "c": 4.058}, "sites": [["Sr", "4c", 0, 0.1048, 0.25], ["Ir", "4c", 0, 0.32, 0.25], ["Si", "4c", 0, 0.4592, 0.25], ["Si", "4c", 0, 0.7528, 0.25]], "relaxed_in": "r²SCAN", "starting_structure": "a calculated one from the Alexandria database", "slab": {"atoms": 16, "thickness_A": 17.3, "surface_cell": {"a": 4.06, "b": 4.49, "gamma": 90.0}}}, "values": {"mean_surface_energy_J_per_m2": 1.43, "work_function_eV": [2.11, 5.28], "mean_tensile_surface_stress_averaged_over_directions_N_per_m": 1.1, "outer_atoms_move_out_from_slab_middle_A": [{"Sr": -0.05}, {"Si": -0.1}]}, "ground_state": {"method": "r²SCAN", "program": "dft", "energy_above_hull_meV_per_atom": 29, "magnetic_order": "none"}, "notes_on_the_results": {"notes": ["The final run, on a finer mesh than the relaxation's, leaves forces of up to 0.19 eV/Å, so the moves are rough.", "Another cut of this face gives 1.36 J/m², as the mean of its two sides.", "The remaining notes are on the crystal's structure and ground state.", "Another structure of this formula, one built by analogy with a form of BaIrSi₂, in space group C222_1, lies 26 meV per atom below the crystal."]}, "run_times": {"this_property": ["The learned potential PET-OMat, first guess at the structure, which DFT may not use (8 atoms): 14 s on 4 vCPUs (Intel Xeon).", "The learned potential PET-OMat, screening and relaxations of candidate slabs, 3 runs (at most 112 atoms): from 23 s (1 face) to 4.9 min (13 faces) on 16 vCPUs (AMD EPYC), summing to 6.0 min.", "r²SCAN relaxation in a fixed cell, 4 runs (cell with vacuum): from 15 s (16 atoms, 81 k-points, 5 steps) to 40 s (24 atoms, 45 k-points, 6 steps) on 16 vCPUs (AMD EPYC), summing to 1.9 min.", "r²SCAN single point, 8 runs: from 21 s (8 atoms, 1,470 k-points) to 90 s (32 atoms, 81 k-points, cell with vacuum) on 16 vCPUs (Intel Xeon), summing to 6.0 min.", "Together these used 3.7 vCPU-hours.", "These runs were for 4 cuts of its faces together."]}}